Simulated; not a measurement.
{"formula": "AgBi(SO4)2", "space_group": "R-3", "property": "Seebeck coefficient against doping and temperature", "of": {"carriers": "electrons"}, "method": {"name": "Boltzmann equation at a constant relaxation time, on r²SCAN's bands with spin–orbit coupling", "program": "The DFT code and BoltzTraP2 26.3.1", "known_error": "In our only tests with gaps over 1 eV in r²SCAN, on three oxides and TiCoSb, whose gaps reach 2.2 eV, it fell short of all 14 measured coefficients, typically by a third."}, "notes": ["BoltzTraP2 interpolated the bands from 56 k-points that symmetry leaves distinct, and misses further points near the edges by about 1 meV.", "Each mass is that of one parabolic band with as many electrons and the same conductivity or Seebeck coefficient.", "The values without an axis are for grains of all orientations side by side.", "While one sign of carrier conducts, the coefficient depends on how the relaxation time changes with energy, and not on its length. The second set of values has scattering in proportion to the density of states, which in doped crystals missed measurements by more, nearly always falling short, and sometimes had the wrong sign.", "The highest power factor is sought among the dopings of 10¹⁷ to 10²¹ per cm³ that give the coefficient the carriers' own sign, and leave the Fermi level within 0.5 eV of the gap.", "Doping only moves the Fermi level in the static crystal's bands, which is crude at 10²¹ per cm³. Phonon drag and polarons are left out, and whether the crystal can be so doped or so heated isn't calculated.", "The remaining notes are on the crystal's structure and ground state.", "r²SCAN puts Cu's and Ag's filled d levels too high, so such a compound's gap is typically 0.8 to 1.5 eV too narrow, and can close.", "With spin–orbit coupling a gap in r²SCAN is usually too narrow, so it needn't be nearer the real one than the gap without."], "values": {"net_doping_per_cm3": [1e+18, 1e+19, 1e+20, 1e+21], "seebeck_coefficient_microvolt_per_K": {"300 K": [-560, -363, -180, -52], "600 K": [-675, -477, -282, -106], "900 K": [-730, -532, -334, -141]}, "seebeck_coefficient_with_scattering_by_density_of_states_microvolt_per_K": {"300 K": [-490, -293, -110, 35], "600 K": [-606, -408, -212, -29], "900 K": [-672, -474, -276, -80]}, "seebeck_coefficient_by_axis_microvolt_per_K": {"a": {"300 K": [-563, -366, -183, -58], "600 K": [-679, -481, -286, -109], "900 K": [-732, -534, -336, -142]}, "c": {"300 K": [-552, -355, -169, -27], "600 K": [-663, -465, -270, -95], "900 K": [-723, -524, -327, -136]}}, "conductivity_over_relaxation_time_1e18_per_ohm_m_s": {"300 K": [0.013, 0.12, 1.1, 5.2], "600 K": [0.0052, 0.052, 0.49, 3.1], "900 K": [0.0026, 0.026, 0.25, 1.9]}, "conductivity_over_relaxation_time_by_axis_1e18_per_ohm_m_s": {"a": {"300 K": [0.014, 0.14, 1.3, 6.2], "600 K": [0.0061, 0.061, 0.57, 3.7], "900 K": [0.0031, 0.031, 0.3, 2.3]}, "c": {"300 K": [0.0093, 0.092, 0.8, 3.0], "600 K": [0.0035, 0.035, 0.33, 1.9], "900 K": [0.0017, 0.017, 0.16, 1.2]}}, "fermi_level_above_the_conduction_band_bottom_eV": {"300 K": [-0.11, -0.05, 0.02, 0.12], "600 K": [-0.3, -0.18, -0.06, 0.07], "900 K": [-0.53, -0.35, -0.17, 0.02]}, "conductivity_mass_in_electron_masses": {"300 K": [2.2, 2.3, 2.6, 5.4], "600 K": [5.4, 5.4, 5.8, 9.2], "900 K": [11, 11, 11, 15]}, "seebeck_mass_in_electron_masses": {"300 K": [1.7, 1.7, 1.7, 1.8], "600 K": [2.0, 2.0, 2.1, 1.9], "900 K": [2.1, 2.1, 2.1, 1.9]}, "highest_power_factor_over_relaxation_time_1e10_W_per_m_K2_s": {"300 K": 3.6, "600 K": 4.9, "900 K": 4.4}, "doping_at_that_power_factor_per_cm3": {"300 K": 1e+20, "600 K": 3e+20, "900 K": 5e+20}, "seebeck_coefficient_at_that_power_factor_microvolt_per_K": {"300 K": -161, "600 K": -190, "900 K": -198}, "gap_of_these_bands_eV": 3.13}, "structure": {"cell": {"a": 5.037, "c": 21.271}, "sites": [["Ag", "3a", 0, 0, 0], ["Bi", "3b", 0, 0, 0.5], ["S", "6c", 0, 0, 0.2568], ["O", "6c", 0, 0, 0.3247], ["O", "18f", 0.0277, 0.2907, 0.7684]], "relaxed_in": "r²SCAN", "starting_structure": "a calculated one from the Alexandria database"}, "ground_state": {"method": "r²SCAN", "program": "dft", "energy_above_hull_meV_per_atom": 32, "magnetic_order": "none"}, "notes_on_the_results": {"notes": ["The bands have a gap of 3.13 eV, against a gap of 3.96 eV without spin–orbit coupling.", "Within 0.3 eV of their bottom, the conduction bands have minima at the zone-boundary point k = (0, 0, 1.5) (one valley). Here k is in the reciprocal axes of the conventional cell. Valleys with a barrier of under 15 meV between them count as one."]}, "run_times": {"this_property": ["r²SCAN+SOC single point with band energies, 2 runs (12 atoms, 81 k-points): 14 s (bands at 50 k-points) and 18 s (bands at 46 k-points) on 16 vCPUs (Intel Xeon).", "BoltzTraP2, band interpolation and Boltzmann transport (12 atoms, 9 bands, 56 irreducible k-points): 5 s on 4 vCPUs (Intel Xeon).", "BoltzTraP2, band interpolation and search for valleys (12 atoms, 9 bands, 56 irreducible k-points): 2 s on 4 vCPUs (Intel Xeon).", "Together these used 9.0 vCPU-minutes."]}}